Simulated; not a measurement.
{"formula": "Y2InGa9", "space_group": "P4/mmm", "property": "relaxed structure and formation energy", "method": {"name": "r²SCAN", "program": "dft", "known_error": "On alloys and other crystals with few anions or none in our tests, it missed measured formation enthalpies by 0.05 eV per atom and volumes by 1.5% on average. Its competing phases and elements may have used any of our builds. Put on one zero, their energies agreed within 0.13 meV per atom in nine of ten, but about one magnetic run in fifty ended in another state."}, "notes": ["A learned potential took the relaxation's first steps, and DFT finished it. No distortion of lower symmetry was looked for, except any that an order of spins or orbitals brings, so the crystal may be unstable against one.", "The hull is built from a list of measured and predicted phases of these elements, in the same method. Most of those were relaxed by a learned potential and then loosely by DFT, which in a few left the potential's cell as it was.", "In our tests the cohesive energies of 22 transition metals missed by 0.4 eV per atom on average, and a compound carries its elements' errors in proportion.", "The states at the Fermi level are averaged over about 0.1 eV.", "A label such as Ga1 counts that element's sites, in the structure's order.", "The formation energy is relative to hcp Y (ferromagnetic in r²SCAN, unlike the real metal; the moments lower that metal by about 40 meV per Y atom), tetragonal In and α-Ga.", "Our list of phases has no other structure of this formula, so none was compared."], "values": {"formation_energy_eV_per_atom": -0.268, "energy_above_hull_meV_per_atom": 129, "cohesive_energy_eV_per_atom": 3.28, "band_gap_eV": 0.0, "states_at_fermi_level_per_eV_per_atom": 0.43, "unenhanced_sommerfeld_coefficient_mJ_per_K2_per_mol_of_atoms": 1.01, "density_g_per_cm3": 6.51, "volume_Å3_per_atom": 19.57, "magnetic_order": "none", "dimensions_of_bonding": 3, "is_polar": false, "nearest_neighbours_Å": {"Ga–Ga": 2.94, "In–Ga": 3.0, "Y–Ga": 3.0}, "neighbours": {"Y": "12 Ga (8 at 3.00 and 4 at 3.07 Å) [cuboctahedron]", "In": "12 Ga (4 at 3.00 and 8 at 3.04 Å) [cuboctahedron]", "Ga1": "4 In at 3.00 Å and 8 Ga at 3.04 Å [cuboctahedron]", "Ga2": "8 Ga (4 at 2.94 and 4 at 3.00 Å) and 4 Y at 3.00 Å [cuboctahedron]", "Ga3": "8 Ga (4 at 2.94 and 4 at 3.14 Å) and 4 Y at 3.00 Å [cuboctahedron]", "Ga4": "8 Ga (4 at 3.00, 2 at 3.04 and 2 at 3.14 Å), 2 In at 3.04 Å and 2 Y at 3.07 Å [cuboctahedron]"}, "lowest_mixture_of_other_formulas": [{"formula": "YGa6", "space_group": "P4/nbm", "share_of_atoms": 0.642, "formation_energy_eV_per_atom": -0.345, "structure_is_from": "the Materials Project"}, {"formula": "Y3Ga8", "space_group": "C2/m", "share_of_atoms": 0.275, "formation_energy_eV_per_atom": -0.64, "structure_is_by_analogy": true}, {"formula": "In", "share_of_atoms": 0.083}], "energy_above_that_mixture_meV_per_atom": 129}, "structure": {"cell": {"a": 4.238, "c": 13.072}, "sites": [["Y", "2g", 0, 0, 0.3374], ["In", "1a", 0, 0, 0], ["Ga", "1c", 0.5, 0.5, 0], ["Ga", "2e", 0, 0.5, 0.5], ["Ga", "2h", 0.5, 0.5, 0.344], ["Ga", "4i", 0, 0.5, 0.1673]], "relaxed_in": "r²SCAN", "before_relaxation": {"source": "a calculated one from the Alexandria database", "space_group": "P4/mmm", "cell": {"a": 4.281, "c": 13.213}, "sites": [["Y", "2g", 0, 0, 0.3398], ["In", "1a", 0, 0, 0], ["Ga", "1c", 0.5, 0.5, 0], ["Ga", "2e", 0, 0.5, 0.5], ["Ga", "2h", 0.5, 0.5, 0.3374], ["Ga", "4i", 0, 0.5, 0.1699]]}}, "notes_on_the_results": {"notes": ["No moments survive from a start with parallel spins."]}, "run_times": {"relaxation_and_ground_state": ["The learned potential PET-MAD, first guess at the structure, which DFT may not use (12 atoms): 14 s on 4 vCPUs (AMD EPYC).", "r²SCAN single point, 4 runs (12 atoms): from 12 s (144 k-points, light settings) to 36 s (392 k-points) on 4 vCPUs (Intel Xeon), summing to 86 s.", "r²SCAN relaxation, 2 runs (12 atoms): 9 s (243 k-points, 6 steps) and 22 s (392 k-points, 5 steps) on 16 vCPUs.", "r²SCAN single point with band energies (12 atoms, 243 k-points, bands at 111 k-points): 7 s on 16 vCPUs (AMD EPYC).", "Together these used 17 vCPU-minutes."]}}